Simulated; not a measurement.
{"formula": "MgCoSn2", "space_group": "Cmcm", "property": "relaxed structure and formation energy", "method": {"name": "r²SCAN", "program": "dft", "known_error": "On alloys and other crystals with few anions or none in our tests, it missed measured formation enthalpies by 0.05 eV per atom and volumes by 1.5% on average. Its competing phases and elements may have used any of our builds. Put on one zero, their energies agreed within 0.13 meV per atom in nine of ten, but about one magnetic run in fifty ended in another state."}, "notes": ["A learned potential took the relaxation's first steps, and DFT finished it. No distortion of lower symmetry was looked for, except any that an order of spins or orbitals brings, so the crystal may be unstable against one.", "The values with spin–orbit coupling rest on a further run, with no atom moved. All the others leave it out.", "The hull is built from a list of measured and predicted phases of these elements, in the same method. Most of those were relaxed by a learned potential and then loosely by DFT, which in a few left the potential's cell as it was.", "In our tests the cohesive energies of 22 transition metals missed by 0.4 eV per atom on average, and a compound carries its elements' errors in proportion.", "The states at the Fermi level are averaged over about 0.1 eV.", "The formation energy is relative to hcp Mg, ferromagnetic fcc Co (lower in r²SCAN than its usual form) and grey Sn.", "Our list of phases has no other structure of this formula, so none was compared.", "r²SCAN puts the magnetic metals Cr, Fe and Co too low in energy beside many of their compounds, so one that has been made can seem unstable, most of all where that element is among its competing phases. In our tests, the formation energies of CoSb, Co₂P, Zr₂Co, HfCo₂, FeGe, FeSi and Cr₃Si lay about 0.1 to 0.2 eV per atom above measured ones, but those of Pt's alloys with Cr or Fe (CrPt₃, FePt, FePt₃ and Fe₃Pt) lay about as far below. r²SCAN puts grey tin, the reference for Sn, about 0.1 eV per atom too far below white tin, the metal (against the real difference in Mehl et al., arXiv:2010.07168). So a metal's formation energy can be about 0.1 eV too high for each Sn atom, as our fit to measured intermetallics also finds, with a wide scatter. That changes its energy above the hull only where elemental Sn is a competing phase."], "structure": {"cell": {"a": 3.946, "b": 9.918, "c": 7.791}, "sites": [["Mg", "4c", 0, 0.0628, 0.25], ["Co", "4c", 0, 0.7819, 0.25], ["Sn", "8f", 0, 0.3552, 0.0474]], "relaxed_in": "r²SCAN", "before_relaxation": {"source": "a calculated one from the Alexandria database", "space_group": "Cmcm", "cell": {"a": 4.009, "b": 9.978, "c": 7.835}, "sites": [["Mg", "4c", 0, 0.0627, 0.25], ["Co", "4c", 0, 0.7817, 0.25], ["Sn", "8f", 0, 0.3552, 0.0483]]}}, "values": {"formation_energy_eV_per_atom": 0.002, "energy_above_hull_meV_per_atom": 100, "cohesive_energy_eV_per_atom": 3.24, "band_gap_eV": 0.0, "states_at_fermi_level_per_eV_per_atom": 0.38, "unenhanced_sommerfeld_coefficient_mJ_per_K2_per_mol_of_atoms": 0.89, "density_g_per_cm3": 6.99, "volume_Å3_per_atom": 19.06, "magnetic_order": "none", "formation_energy_with_spin_orbit_eV_per_atom": 0.003, "band_gap_with_spin_orbit_eV": 0.0, "states_at_fermi_level_with_spin_orbit_per_eV_per_atom": 0.38, "dimensions_of_bonding": 3, "is_polar": false, "nearest_neighbours_Å": {"Co–Sn": 2.63, "Mg–Co": 2.79}, "neighbours": {"Mg": "3 Co (1 at 2.79 and 2 at 2.94 Å) and 10 Sn (4 at 3.15, 4 at 3.26 and 2 at 3.30 Å)", "Co": "6 Sn (4 at 2.63 and 2 at 2.69 Å) and 3 Mg (1 at 2.79 and 2 at 2.94 Å)", "Sn": "3 Co (2 at 2.63 and 1 at 2.69 Å), 4 Sn (3 at 2.97 and 1 at 3.16 Å) and 5 Mg (2 at 3.15, 2 at 3.26 and 1 at 3.30 Å)"}, "shortest_distances_of_other_pairs_Å": {"Mg–Mg": 3.95, "Co–Co": 3.95}, "lowest_mixture_of_other_formulas": [{"formula": "Mg2Sn", "space_group": "Fm-3m", "share_of_atoms": 0.375, "formation_energy_eV_per_atom": -0.26, "structure_is_from": "the Materials Project"}, {"formula": "Sn", "share_of_atoms": 0.375}, {"formula": "Co", "share_of_atoms": 0.25}], "energy_above_that_mixture_meV_per_atom": 100}, "notes_on_the_results": {"notes": ["No lower state came from starting with parallel or opposed spins."]}, "run_times": {"relaxation_and_ground_state": ["The learned potential PET-OMat, first guess at the structure, which DFT may not use (8 atoms): 11 s on 4 vCPUs (AMD EPYC).", "r²SCAN single point, 8 runs (8 atoms): from 8 s (240 k-points, light settings) to 32 s (240 k-points, spin-polarised, light settings) on 4 vCPUs (Intel Xeon), summing to 2.2 min.", "r²SCAN single point, 4 runs (16 atoms, spin-polarised, light settings): from 8 s (120 k-points) to 17 s (150 k-points) on 16 vCPUs, summing to 44 s.", "r²SCAN relaxation (8 atoms, 240 k-points, 6 steps): 14 s on 16 vCPUs (Intel Xeon).", "r²SCAN single point with band energies (8 atoms, 288 k-points, bands at 270 k-points): 6 s on 16 vCPUs (AMD EPYC).", "r²SCAN single point with density of states (8 atoms, 144 k-points, 1,152-point k-mesh for the density of states): 9 s on 16 vCPUs (Intel Xeon).", "r²SCAN+SOC single point with density of states (8 atoms, 144 k-points, 1,152-point k-mesh for the density of states): 24 s on 16 vCPUs (Intel Xeon).", "Together these used 35 vCPU-minutes."]}}